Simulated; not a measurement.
{"formula": "NaZnHf2F11", "space_group": "C2/m", "property": "refractive index and optical absorption", "method": {"name": "r²SCAN by independent particles, moved to HSE06's gap, without excitons, local fields, phonons or spin–orbit coupling", "program": "dft", "known_error": "In our tests on 54 crystals with direct gaps over 1.2 eV, it missed the refractive index measured below the gap by 3% on average, while Abbe numbers were about a quarter too high, and absorption near the edge was often only half the measured."}, "notes": ["The onsets rest on HSE06's gap, which is too narrow in such halides, and leave out excitons, which lower a real edge and so take back part of that error. In our tests on five, that gap lay from 1.5 eV under the measured edge of absorption to 0.3 above it.", "The remaining notes are on the crystal's structure and ground state.", "The gap of a halide in r²SCAN is typically 25 to 35% too narrow, by our tests."], "values": {"refractive_index_at_long_wavelengths": 1.46, "electronic_permittivity": 2.14, "refractive_index_at_589_nm": 1.47, "refractive_index_at_589_nm_by_polarisation": {"along c": 1.46, "along b": 1.47, "perpendicular to the bc plane": 1.48}, "birefringence_at_long_wavelengths": 0.021, "birefringence_at_589_nm": 0.022, "abbe_number": 93, "onset_of_direct_absorption_at_1_per_μm_eV": 9.22, "onset_above_band_gap_eV": 0.31, "onset_of_direct_absorption_at_10_per_μm_eV": 10.0, "direct_absorption_at_589_nm_per_μm": 0, "efficiency_of_an_ideal_solar_cell_0.5_μm_thick_by_direct_absorption_percent": 0.0}, "structure": {"cell": {"a": 9.076, "b": 6.696, "c": 7.715, "beta": 116.21}, "sites": [["Na", "2a", 0, 0, 0], ["Zn", "2c", 0, 0, 0.5], ["Hf", "4i", 0.4936, 0, 0.764], ["F", "2d", 0, 0.5, 0.5], ["F", "4g", 0, 0.3288, 0], ["F", "4i", 0.2466, 0, 0.651], ["F", "4i", 0.2675, 0, 0.1079], ["F", "8j", 0.0171, 0.2053, 0.3128]], "relaxed_in": "r²SCAN", "starting_structure": "a calculated one from the Open Quantum Materials Database"}, "ground_state": {"method": "r²SCAN", "program": "dft", "energy_above_hull_meV_per_atom": 0, "magnetic_order": "none"}, "notes_on_the_results": {"notes": ["Every transition is moved up by 1.76 eV, which makes the least direct gap 8.93 eV, as in HSE06. The band gap in HSE06 is 8.91 eV, and without phonons nothing is absorbed between the two.", "The transition across r²SCAN's least direct gap, at Γ, is forbidden or nearly so: its Kane energy 2|p|²/m is under 0.01 eV. The first transition at that point whose mean Kane energy is 1 eV or more lies 0.90 eV higher.", "Some polarisation reaches 1 per μm at 9.18 eV, and at 9.70 eV all of them do, a spread of 0.52 eV. The first polarisation lies at 56° from c and the last nearly perpendicular to the ab plane, 35° apart. In between, the strongest absorption falls back to 1.6 per μm, at 9.50 eV.", "Up to 16 eV, the mean ε₂, smoothed by 0.1 eV, has peaks of 3.2 at 10.7 eV, 2.5 at 11.7 eV and 2.1 at 14.1 eV."]}, "run_times": {"this_property": ["HSE06 single point with band energies (15 atoms, 36 k-points, bands at 6 k-points): 25 s on 16 vCPUs (Intel Xeon).", "r²SCAN single point with independent-particle optics (15 atoms, 84 k-points, 137 bands, k·p interpolation between the k-points): 46 s on 4 vCPUs (AMD EPYC).", "r²SCAN single point with independent-particle optics (15 atoms, 84 k-points, 1 k-point for the optics, 44 empty bands): 14 s on 4 vCPUs (AMD EPYC).", "Together these used 11 vCPU-minutes."]}}